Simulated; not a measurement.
{"formula": "RbPbCoCl5", "space_group": "C2/c", "property": "magnetic ordering temperature, exchange couplings and magnons", "method": {"name": "r²SCAN+U+rVV10 (U = 2.3 eV on Co) fit to collinear orders' energies, with a classical Monte Carlo", "program": "The DFT code and UppASD 6.0.2", "known_error": "On oxides and fluorides with a U it was mostly too low, and came within a quarter of the measured ordering temperature for 7 of 9 in our first test but only 1 of 11 in a second, where it gave 0.1 to 2 times the measured one, and it was far too high for a ferromagnetic iodide."}, "notes": ["The couplings are from the energies of collinear orders, with the relaxed crystal held. 15 runs were made, in cells of up to 32 atoms. The k-meshes have 12 to 27 points.", "The Curie–Weiss temperature is much rougher than an ordering temperature, and can have the wrong sign where couplings compete.", "A coupling's neighbours are the number of such pairs that an atom of its first site has, on average.", "With the same couplings, quantum spins S would have mean-field and Curie–Weiss temperatures (S + 1)/S times as large as these classical ones.", "With a U the couplings and magnons may still be too strong. Classical spins order too low, which can hide that in the temperature.", "The values leave out spin–orbit coupling.", "The remaining notes are on the crystal's structure and ground state.", "In our tests on five chlorides and bromides, the gap in r²SCAN with a U was up to 1.5 eV too narrow.", "With spin–orbit coupling a gap in r²SCAN+U+rVV10 is usually too narrow, so it needn't be nearer the real one than the gap without.", "r²SCAN+U+rVV10 can choose the wrong magnetic order, or give one to a crystal that really has none."], "caution": "Some of these results are doubtful; see the notes after them.", "structure": {"cell": {"a": 9.009, "b": 12.363, "c": 9.739, "beta": 113.53}, "sites": [["Rb", "4e", 0, 0.3589, 0.25], ["Pb", "4a", 0, 0, 0], ["Co", "4e", 0, 0.6858, 0.25], ["Cl", "4e", 0, 0.1057, 0.25], ["Cl", "8f", 0.124, 0.211, 0.6333], ["Cl", "8f", 0.1703, 0.4216, 0.9403]], "relaxed_in": "r²SCAN+U+rVV10 (U = 2.3 eV on Co)", "starting_structure": "a calculated one from the Alexandria database"}, "values": {"neel_temperature_K": 0.96, "mean_field_temperature_K": 2.3, "curie_weiss_temperature_K": -3.0, "model_keeps_the_order": true, "magnon_bandwidth_meV": 0.46, "mean_spins_with_what_they_induce_μB": {"Co": 3.0}, "chief_couplings": [{"pair": "Co–Co", "distance_Å": 5.39, "neighbours": 2, "spins": "opposed", "J_meV": -0.11}, {"pair": "Co–Co", "distance_Å": 6.7, "neighbours": 2, "spins": "opposed", "J_meV": 0.01}, {"pair": "Co–Co", "distance_Å": 7.65, "neighbours": 4, "spins": "parallel", "J_meV": -0.02}, {"pair": "Co–Co", "distance_Å": 8.0, "neighbours": 2, "spins": "opposed", "J_meV": 0.0}, {"pair": "Co–Co", "distance_Å": 9.01, "neighbours": 2, "spins": "parallel", "J_meV": -0.01}, {"pair": "Co–Co", "distance_Å": 9.17, "neighbours": 2, "spins": "opposed", "J_meV": -0.25}]}, "ground_state": {"method": "r²SCAN+U+rVV10", "program": "dft", "energy_above_hull_meV_per_atom": 69, "magnetic_order": "antiferromagnetic"}, "notes_on_the_results": {"notes": ["They are fitted to E = −Σ J e·e over pairs of unit vectors, so a positive J favours parallel spins. There are 6 couplings, out to 9.2 Å, which take in those of longer bonds. The fit misses the energies by 0.00 meV per spin, where those energies span 0.69 meV per spin.", "All of one atom's couplings add up to: Co +0.60 meV. In such a sum each counts as positive where it favours this order. In the model, parallel spins lie 0.69 meV per spin above this order, with the structure held.", "In the model this order is stable against every small turn, so no spiral, canting or other order lies lower.", "The order's stiffness depends on distant couplings, which stand in for all longer ones, so the Monte Carlo's figure is rough.", "The magnons are from linear spin-wave theory without anisotropy, and long waves travel at 0.32 km/s in the fastest direction and 0.05 in the slowest. But the long waves depend too much on distant couplings for that to be given as a value."]}, "run_times": {"this_property": ["r²SCAN+U+rVV10 single point, 15 runs (spin-polarised): from 12 s (16 atoms, 3×3×3 k-mesh) to 38 s (32 atoms, 12 k-points) on 16 vCPUs (Intel Xeon), summing to 5.9 min.", "UppASD, classical Heisenberg Monte Carlo temperature scan with the model's ground state and spin waves (2 spins and 14 couplings per cell, supercells of some thousands of spins): 35 s on 16 vCPUs (AMD EPYC).", "Together these used 1.7 vCPU-hours."]}}